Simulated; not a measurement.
{"formula": "YNiBC", "space_group": "P4/nmm", "property": "surface energy and work function", "of": {"face": "(1 0 1)", "termination": "Y, with Ni at 0.54 Å beneath it as cut"}, "method": {"name": "r²SCAN on a slab", "program": "dft", "known_error": "In our r²SCAN tests, work functions were 0.2 eV too low on average and up to 0.7 (37 faces of 16 crystals), and five elements' mean surface energies within 21% of measurement; compounds' are untested."}, "notes": ["The slab has no spin, so any moment that Ni would take up at the face is left out.", "The surface stress is rough: in our test on one face of a metal, it went from 0.8 to 1.9 N/m with the mesh and the thickness.", "The slab is bare and stoichiometric. A learned potential (PET-OMat) chose its cut and starting positions, from which r²SCAN relaxed it. A reconstruction may have been missed, and no other thickness was tried."], "structure": {"origin_choice": 2, "cell": {"a": 3.574, "c": 7.541}, "sites": [["Y", "2c", 0.25, 0.25, 0.3343], ["Ni", "2a", 0.75, 0.25, 0], ["B", "2c", 0.25, 0.25, 0.8562], ["C", "2c", 0.25, 0.25, 0.6582]], "relaxed_in": "r²SCAN", "starting_structure": "a calculated one from the Materials Project", "slab": {"atoms": 32, "thickness_A": 12.9, "surface_cell": {"a": 3.57, "b": 8.34, "gamma": 90.0}}}, "values": {"surface_energy_J_per_m2": 2.42, "work_function_eV": 2.72, "tensile_surface_stress_averaged_over_directions_N_per_m": 0.6, "outer_atoms_move_out_from_slab_middle_A": {"Y": -0.2}}, "ground_state": {"method": "r²SCAN", "program": "dft", "energy_above_hull_meV_per_atom": 0, "magnetic_order": "none"}, "notes_on_the_results": {"notes": ["The cut breaks 20.1 Y–Ni (3.09 Å), 13.4 Y–C (2.53 Å), 13.4 Y–Y (3.55 to 3.57 Å), 6.7 Ni–B (2.09 Å) and 6.7 Ni–Ni (2.53 Å) bonds per nm², besides 13.4 Y–B (2.91 Å) contacts, for the two new faces together."]}, "run_times": {"this_property": ["The learned potential PET-OMat, first guess at the structure, which DFT may not use (8 atoms): 7 s on 4 vCPUs (AMD EPYC).", "The learned potential PET-OMat, screening and relaxations of candidate slabs, 3 runs (at most 112 atoms): from 30 s (1 face) to 5.5 min (13 faces) on 16 vCPUs (AMD EPYC), summing to 7.0 min.", "r²SCAN relaxation in a fixed cell, 3 runs (cell with vacuum): from 10 s (16 atoms, 121 k-points, 4 steps) to 27 s (32 atoms, 55 k-points, 5 steps) on 16 vCPUs (AMD EPYC), summing to 54 s.", "r²SCAN single point, 4 runs: from 18 s (8 atoms, 2,304 k-points) to 70 s (8 atoms, 2,352 k-points) on 4 vCPUs (AMD EPYC), summing to 2.8 min.", "r²SCAN single point, 2 runs (cell with vacuum): 20 s (24 atoms, 128 k-points) and 29 s (32 atoms, 112 k-points) on 16 vCPUs (AMD EPYC).", "Together these used 2.5 vCPU-hours.", "These runs were for 3 cuts of its faces together."]}}